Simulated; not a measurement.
{"formula": "ZrIr3", "space_group": "P6_3/mmc", "property": "Mössbauer parameters", "of": {"nucleus": "193Ir"}, "method": {"name": "r²SCAN", "program": "dft", "known_error": "These runs use's own PAW data, which differ from the ground state's."}, "notes": ["Spin–orbit coupling is left out, which can move the gradients at and beside Ir. In our tests it moved some heavy elements' by next to nothing, and Bi's in Bi₂Se₃ by over half."], "values": {"sites": {"Ir": {"isomer_shift_mm_per_s": 0.6, "quadrupole_splitting_mm_per_s": 1.17, "Vzz_1e21_V_per_m2": 7.55, "asymmetry": 0.15, "Vzz_axis": "at right angles to c (towards a neighbouring Zr)"}}}, "structure": {"cell": {"a": 5.635, "c": 4.535}, "sites": [["Zr", "2c", "1/3", "2/3", 0.25], ["Ir", "6h", 0.8385, 0.677, 0.25]], "relaxed_in": "r²SCAN", "starting_structure": "a calculated one from the Alexandria database"}, "ground_state": {"method": "r²SCAN", "program": "dft", "energy_above_hull_meV_per_atom": 58, "magnetic_order": "none"}, "notes_on_the_results": {"notes": ["The parameters are for atoms at rest. Velocities are for the γ ray of 73 keV. The splitting has the sign of eQVzz, for the ground level's tabulated quadrupole moment Q of +751 mb (Stone, IAEA, INDC(NDS)-0833, 2021).", "By Löwdin's projections in the DFT code, Ir's d orbitals hold 7.93 electrons, and dxy + dx²−y² − (dxz + dyz)/2 − dz² is +0.01, with z along the axis of Vzz. These counts move charge from anions to cations, so they compare only between sites with like neighbours, and to about 0.03 electron. A positive imbalance makes Vzz more positive, but uneven p orbitals, which aren't counted, often outweigh it.", "The isomer shift is against Ir metal, from the density at the nucleus by a straight line that is fitted to the measured shifts of 7 sites. So few sites make the known error itself unsure, and five of them are complex ions, which we calculated in salts of our own choice.", "The remaining notes are on the crystal's structure and ground state.", "The crystal lies 58 meV per atom above another structure of this formula, a measured one (COD 1523584) in space group Pm-3m."]}, "run_times": {"this_property": ["r²SCAN single point with electric field gradients (8 atoms, 4,050 k-points): 88 s on 4 vCPUs (Intel Xeon).", "r²SCAN single point with electric field gradients on a coarser k-mesh as a check (8 atoms, 2,016 k-points): 48 s on 4 vCPUs (Intel Xeon).", "r²SCAN single point (8 atoms, 891 k-points): 23 s on 4 vCPUs (Intel Xeon).", "Together these used 11 vCPU-minutes."]}}